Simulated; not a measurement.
{"compound": "Fe(C5H4Cl)2", "formula": "C10H8Cl2Fe", "g_per_mol": 254.9, "ligands_with_charges_guessed_from_their_bond_lengths": {"C5H4Cl": "Clc1cc[cH-]c1, bound by 5 C"}, "crystal": "The start is a measured structure (at 173 K, Inkpen et al., 2015, doi:10.1021/acs.organomet.5b00811; COD 4088029). As it's used here, it's in C2/c and is made of molecules, with 2 C10H8Cl2Fe in a primitive cell.", "method": "Plane-wave PAW DFT in VASP 6.6.1, at 520 eV, without spin–orbit coupling. rev-vdW-DF2 relaxed the crystal, with its cell and in its starting symmetry unless a mode at Γ proved clearly unstable, and the free molecule. r²SCAN-D4, r²SCAN+rVV10 and, in all but the dearest crystals, PBE0-D4 are single points on those structures. The compound is taken to stay this crystal and to evaporate whole: melting, other crystal forms, the loss of a ligand and decomposition weren't calculated, so a value doesn't show that it can be sublimed. Each molecule is in a cube that keeps it over 9 Å from its images, with a dipole correction. The crystal's k-mesh is 2×2×2 for its energies, in a primitive cell of 7.4×7.7×9.7 Å. PBE0's exact exchange is cut off at 7 Å in both phases. No larger or smaller molecule was tried in the vapour. Every method shares rev-vdW-DF2's harmonic vibrations. The crystal has no thermal expansion or disorder, which overstates the entropy of sublimation and the pressure. The gas is ideal, with one conformer and any mirror image. Above its melting point the real pressure is the liquid's, which is lower. The vibrations come from finite differences, of 0.007 Å in the gas and 0.007 Å in the crystal, in a cell of 168 atoms at one k-point, with Phonopy and no dipole–dipole correction. Imaginary modes count as real, and none as under 8 cm⁻¹. By our own approximation, each group that can turn has a weak further spring, so that its entropy tends to a free rotor's and doesn't grow without limit.", "known_errors": ["In a check against measurements, rev-vdW-DF2 met our marks for enthalpies and temperatures, but missed our mark for changes between like compounds. They're mostly halides, carbonyls, cyclopentadienyls and β-diketonates, with no amide or alkoxide. Some vibrations, single points and gases' shapes were redone after its first scores.", "On 69 measured crystals the enthalpy's mean error was 13% in rev-vdW-DF2, 13% in r²SCAN-D4, 19% in r²SCAN+rVV10 and 11% in PBE0-D4, with biases of +8%, +3%, +17% and +3%. Part of that is the measurements', as two of one compound differ by 13% on average, in the 39 that have several. In rev-vdW-DF2 the change between 92 like pairs was off by 14 kJ/mol (81% of its mean size), with the right sign in 40 of the 53 changes of 10 kJ/mol or more.", "On 29, the kelvins at which a measured pressure is reached were off by 8%, 12%, 8% and 12%, in that order of methods, and the pressures by a mean 1.0, 1.6, 1.0 and 1.7 powers of ten. For the 16 metal-organics, hypothetical packings included, log10 of the calculated pressure over the measured one averaged +1.2, +1.9, +0.1 and +2.4, and 9 M(acac)3's entropies of sublimation were 12 to 20% too high, which r²SCAN+rVV10's high enthalpies offset.", "Hypothetical packings were off by 24% in 25 enthalpies and 15% in 6 temperatures, in rev-vdW-DF2. The worst temperature, ZrBr4's, was off by -44%.", "A second DFT program, our DFT code, repeated 44 early crystals' static energies on the same structures. It differed by a mean 1.5% in r²SCAN+rVV10, but was always lower in rev-vdW-DF2: by 4 to 7% for compounds with carbon, and by up to 18% for halides.", "In small crystals, 680 eV (six tested) or finer grids (five) moved the static energies by 0.6% at most. Another 3 Å on the least vacuum and the mesh's least repeat (eleven) moved them by up to 0.3%, or 2% in SbI3. A larger cell for the vibrations moved six crystals' entropies by up to 1.6%, and their lowest optical modes by up to 7%, but in 39 whose first cell had forces of over 0.04 eV/Å it moved the entropy by up to 6%, and in 17 of those a low mode by 10 to 58%. ", "For a random 30 early molecules of over 35 atoms, a longer search of the gas's shapes, from another seed, gained at most 0.6 kJ/mol (0.3% of the static energy). "], "spin": {"net_unpaired_electrons": "0", "about": "No other spin of the crystal's own molecule was calculated."}, "sublimation": [{"change": "Fe(C5H4Cl)2, crystal → Fe(C5H4Cl)2, gas", "static_energy_kJ_per_mol": {"rev-vdW-DF2": 100.5, "r²SCAN-D4": 89.6, "r²SCAN+rVV10": 105.2, "PBE0-D4": 88.7, "range": "16.5 kJ/mol, 17% of their mean size"}, "enthalpy_at_298_K_kJ_per_mol": {"rev-vdW-DF2": 95.0, "r²SCAN-D4": 84.1, "r²SCAN+rVV10": 99.7, "PBE0-D4": 83.2, "range": "16.5 kJ/mol, 18% of their mean size"}, "entropy_at_298_K_and_1_bar_J_per_mol_K": 208, "zero_point_change_kJ_per_mol": -3.3}], "vapour_pressure_over_the_crystal": {"°C": [25, 50, 100, 150], "log10_Pa": {"r²SCAN-D4": [1.1, 2.3, 5.4], "r²SCAN+rVV10": [-1.6, -0.2, 1.9, 3.5], "PBE0-D4": [1.3, 2.4, 4.2, 5.6]}, "K_at_which_it_is_133_Pa_(1_Torr)": {"rev-vdW-DF2": 362, "r²SCAN-D4": 320, "r²SCAN+rVV10": 379, "PBE0-D4": 316, "range": "63 K, 18% of their mean size"}}, "parts_of_the_first_static_energy_kJ_per_mol": {"parting_the_rigid_molecules_in_rev-vdW-DF2": 102.2, "their_relaxing_in_the_gas_in_rev-vdW-DF2": -1.6, "the_D4_term_of_r²SCAN-D4": 54.6, "the_D4_term_of_PBE0-D4": 96.3}, "in_rev-vdW-DF2": {"mean_bonds_Å": {"measured": {"Fe–C": 2.044}, "relaxed_crystal": {"Fe–C": 2.035}, "gas": {"Fe–C": 2.03}}, "crystal": {"density_g_per_cm3": 1.89, "short_contacts_between_molecules_Å": {"Cl···H": 2.84, "Cl···C": 3.53, "C···C": 3.51, "Fe···C": 4.39}, "lowest_optical_modes_at_Γ_cm-1": "29 33 35 60 63 72 76 79 88 88 90 104", "space_group": "C2/c", "hall_symbol": "-C 2yc", "cell_Å_and_degrees": [13.425, 7.37, 9.667, 90.0, 110.478, 90.0], "fractional_sites": "Fe 0.5000 0.7890 0.2500; Cl 0.8676 0.8949 0.1261; C 0.8969 0.4258 0.0750; C 0.8596 0.4256 0.1971; C 0.9078 0.2412 0.0354; C 0.8471 0.2410 0.2348; C 0.8765 0.1291 0.1342; H 0.9160 0.5455 0.0230; H 0.8456 0.5448 0.2542; H 0.9347 0.1929 0.9479; H 0.8217 0.1933 0.3237"}, "gas": {"Fe(C5H4Cl)2": {"search": "The learned potential OrbMol-v2 relaxed 16 shaken starts, with any groups turned, and no other isomer tried. DFT relaxed the shape that it has in the crystal's start, and the potential's lowest. The second ended lower, by 1.0 kJ/mol. One ring was then turned halfway to its next atom and it was relaxed again, which gained under 0.3 kJ/mol, if anything.", "ligand_atoms_at_bonding_distance": "Fe has 10 C", "dipole_D": 2.54, "symmetry_within_0.3_Å": {"symmetry_number": 2, "is_chiral": true}, "lowest_modes_cm-1": "23 85 109 211 222 271 273 333 378 393 441 451", "structure_Å": "Fe -0.643 -0.002 0.052; Cl 1.576 -1.664 -1.880; Cl 1.843 1.677 1.605; C -1.125 1.237 -1.489; C -1.981 0.085 -1.482; C -0.864 -1.244 1.648; C -1.718 -0.099 1.779; C 0.232 0.790 -1.600; C -1.161 -1.085 -1.591; C 0.490 -0.788 1.542; C -0.900 1.077 1.757; C 0.200 -0.640 -1.664; C 0.458 0.643 1.611; H -1.446 2.272 -1.395; H -3.064 0.096 -1.388; H -1.188 -2.282 1.607; H -2.803 -0.117 1.859; H 1.129 1.405 -1.600; H -1.490 -2.121 -1.608; H 1.380 -1.395 1.399; H -1.230 2.111 1.826"}}}, "run_times": ["r²SCAN single point on a molecule, to choose its spin, in VASP (21 atoms): 54 s on 16 vCPUs (Intel Xeon).", "rev-vdW-DF2 relaxation of a crystal and its cell in VASP (42 atoms): 444 s on 16 vCPUs (AMD EPYC).", "rev-vdW-DF2 force constants of a crystal by finite differences in VASP, 2 runs (168 atoms): 2,156 to 2,801 s each on 16 vCPUs (AMD EPYC).", "phonons and free energies from the force constants, in Phonopy (42 atoms): 3 s on 4 vCPUs (Intel Xeon).", "single points on a crystal, up to r²SCAN+rVV10, in VASP (42 atoms): 384 s on 16 vCPUs (AMD EPYC).", "single points on a crystal, up to PBE0, in VASP (42 atoms): 8,182 s on 16 vCPUs (AMD EPYC).", "rev-vdW-DF2 single point on a molecule in its crystal's shape, in VASP (21 atoms): 101 s on 16 vCPUs (AMD EPYC).", "a search of a molecule's shapes, with the learned potential OrbMol-v2 (21 atoms): 28 s on 8 vCPUs (Intel Xeon).", "rev-vdW-DF2 relaxation of a molecule in VASP, 3 runs (21 atoms): 304 to 1,534 s each on 16 vCPUs (AMD EPYC).", "rev-vdW-DF2 force constants of a molecule by finite differences in VASP (21 atoms): 2,296 s on 16 vCPUs (AMD EPYC).", "single points on a molecule, up to r²SCAN+rVV10, in VASP (21 atoms): 198 s on 16 vCPUs (AMD EPYC).", "single points on a molecule, up to PBE0, in VASP (21 atoms): 131 s on 16 vCPUs (Intel Xeon)."]}